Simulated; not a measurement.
{"property": "core-level binding energies and their shifts (XPS)", "surface": "hydroxylated wurtzite ZnO(0001), with 5.6 bridging OH per nm²", "species": "What this step leaves on the surface.", "step": "First ligand exchange, on hydroxylated wurtzite ZnO(0001), with 5.6 bridging OH per nm²: MoO₂Cl₂ binds at O–H and loses Cl as HCl", "equation": "O–H* + MoO₂Cl₂ → O–MoO₂Cl* + HCl", "notation": "A star marks what is bound to the surface.", "molecules": ["MoO₂Cl₂, dichlorodioxomolybdenum", "HCl, hydrogen chloride"], "structure_from": "r²SCAN+rVV10 in our DFT code relaxed it, after a search with a learned potential. In that functional the step's energy is -1.97 eV, where a negative one is downhill. That doesn't show that the step occurs, and the product may have lower forms.", "series": ["Core levels after a step on several surfaces: MoO₂Cl₂ binds at X–H and loses Cl as HCl, changing the surface"], "slab": "The slab was cut from the bulk crystal, with 4 bilayers, of which the lowest 2 are held. It has one OH for every two top Zn, at places that were sought with the learned potential PET-MAD and ranked in r²SCAN+rVV10. Its back has H on half of the O, which fills its bands. Here its cell has 56 O, 48 Zn, 11 H, Mo and Cl in all, on 1.08 nm², which makes 0.92 of the added species per nm². The slab is undoped, so the field of the crystal's spontaneous polarisation isn't screened by carriers.", "definition": "A binding energy is the energy that takes one electron out of that atom's core shell, with the other electrons relaxed and the nuclei held, as in the main line of an X-ray photoelectron spectrum (XPS). It counts from the clean face's vacuum level, with the substrate's own lines held where they are on the clean face, as spectra are aligned in practice. A measured spectrum counts from the sample's Fermi level, and so lies several eV lower, so it's the distances between the lines here, the substrate's included, that compare with one. A shift is this line less the other, so that a positive one is a higher binding energy. Its initial-state part is the change in the depth of the shell's Kohn–Sham level without a hole, and its final-state part is the rest, which is negative where the hole is better screened. Satellites, multiplets and vibrations are left out.", "method": "Plane-wave PAW DFT in VASP 6.6.1, in r²SCAN, HSE06 and PBEsol, all on that one structure, with a cutoff of 450 eV, real-space projectors, Gaussian smearing of 0.05 eV, the Γ point, and the Coulomb kernel cut off across the vacuum. The PAW files are O, Zn, H, Mo_sv and Cl_GW. Each energy is the difference of two self-consistent total energies, with and without the hole (ΔSCF). The hole is spherical and has no spin, and the rest of the core is frozen. The runs have no spin. The electron leaves the slab. Our own classical correction turns the thin slab, with a hole in every cell, into a thick solid with one hole. It treats the hole as a charge in a layered dielectric (after Komsa and Pasquarello, Phys. Rev. Lett. 110, 095505, 2013), whose permittivity is the slab's own answer to a field in r²SCAN. With a hole the bands' fillings are held, with few or no empty bands, so VASP's warnings of too few bands and of their order are expected. The energy is minimised until a step gains under 3 meV, or for at most 16 steps (twice, if those still gain over 30), in PBEsol from the ground state's orbitals, and then in each other functional from the last one's. That aims at the state which grows out of the ground state, though where the hole pulls an empty level down, electrons can drift into it. Charges are Bader's, from critic2, and count the hole's own. They're only a rough guide to a shift, since a hole makes its atom's basin swell, and the border between two atoms of one element moves easily. So a species' gain of Bader electrons overstates what the hole draws from the slab, most of all where its atom is bonded to the surface. A bond here is a distance within about 0.4 Å of the sum of two covalent radii.", "scale": "", "known_errors": "Our lab check was on OH, water and small molecules on oxides, half of them on TiO₂. r²SCAN missed 14 measured shifts between two lines of one element in one sample by 0.30 eV on average, or 11% of their mean size (HSE06 by 0.31 eV and PBEsol by 0.29 eV), and by 1.1 at most, and had the right sign in 14 of the 14 of 0.2 eV or more. It missed 4 distances between lines of unlike elements by 0.34 eV on average, or 0.16% (HSE06 by 0.26 eV and PBEsol by 0.53 eV), and by 0.5 at most. That met our own marks. It had no case like this one, with such a species on this sort of substrate, so these values' errors may be larger. A transition metal's own line in a compound is less sure: r²SCAN missed 6 measured shifts of Ti, Cr, Fe and Co between gases by 0.45 eV on average, or 18% (HSE06 by 0.30 eV). The scale of Mo and Zn is set in a metallic crystal, and carries over to other materials less well. On such scales r²SCAN's binding energies of gases were off from measurements by -0.1 to +0.1 eV for Sn, -1.2 to -0.3 eV for Ti, -1.1 to -0.3 eV for Cr, +0.3 to +0.4 eV for Fe and +0.2 to +0.9 eV for Co (at most 0.3%), and no other element was tested. A distance between such a line and another element's has that error too, and shifts between like compounds should be surer. On the molecules by which we chose the PAW files, r²SCAN's shifts differed on average from those of all-electron PySCF, whose whole core relaxes, by 0.17 eV for Mo (3%; 4 molecules; 0.04 eV in the final-state part alone), 0.09 eV for Cl (3%; 7 molecules; 0.03 eV in the final-state part alone), 0.03 eV for O (2%; 8 molecules; 0.05 eV in the final-state part alone) and 0.14 eV for Zn (6%; 3 molecules; 0.29 eV in the final-state part alone). In tests on a few insulators and semiconductors, a line moved by 0.03 eV on average and 0.16 at most with the holes twice as far apart, at the same coverage (21 holes, in PBEsol); by 0.03 eV on average and 0.10 at most with a thicker slab (9 holes, in PBEsol); by 0.01 eV on average and 0.08 at most with a finer k-mesh (15 holes, in PBEsol); by 0.03 eV on average and 0.13 at most with a cutoff of 600 eV and exact projectors (9 holes, in r²SCAN). Between our thin slabs of one compound, the distance of the substrate's own lines from each other varies by up to about 0.4 eV (0.7 in SrTiO₃). No shift of a surface species from a free molecule was checked against measurements, and such a one also has the error of the face's vacuum level. The lines are for this coverage, and include the field of the species in the other cells. In three PBEsol tests outside metals, a quarter of the coverage moved a line by 0.14 to 0.37 eV, or 14 to 27% of the species' change to the vacuum level. A line also depends on its structure: bonds 0.02 Å shorter moved one molecule's Hf 4f by 0.22 eV.", "doubts_on_the_structure": ["Each line's atom is described by its bonds in the structure that was used."], "not_calculated": "The lines of 1 further sort of atom in or beside the species.", "substrate": {"about": "Its own lines are of a hole on one atom near the clean slab's middle, which is only 5 Å under its outermost atoms, moved by their initial-state shifts to the mean of that element's atoms there.", "doubt": "This polar slab has a field of its own, which tilted the inner levels by about 0.14 eV a bilayer in a PBEsol test of one ending. That lowers the top's lines against the substrate's own by roughly 0.2 eV, which isn't taken out, and can be most of a shift.", "binding_energy_eV": {"Zn 2p3/2": {"r²SCAN": 1024.07, "HSE06": 1024.06, "PBEsol": 1024.09}, "O 1s": {"r²SCAN": 533.28, "HSE06": 533.11, "PBEsol": 533.52}}, "standard_deviation_of_those_atoms'_levels_in_r²SCAN_eV": {"Zn": 0.13, "O": 0.07}, "electronic_permittivity_in_the_slab's_middle_in_r²SCAN": 4.5, "change_of_the_vacuum_level_from_the_clean_face's_in_r²SCAN_eV": 1.88}, "lines": [{"line": "Mo 3d5/2", "atom": "Mo1", "which_is": "Mo in ClMoO2, bonded to 2 O and Cl, and to 2 O of the surface", "atoms_like_it_with_itself": 1, "bond_lengths_ang": {"O": [1.69, 1.78], "Cl": [2.62], "surface O": [1.78, 2.04]}, "height_over_the_clean_face's_outermost_heavy_atom_ang": 1.3, "doubt": "Its energy was slow to settle, probably as electrons drifted into a level that the hole pulls down. So every functional's value may include some or all of that transfer, and a measured line may be split, or lie higher. The functionals differ by over 1 eV, which is far more than usual.", "binding_energy_eV": {"r²SCAN": 235.27, "HSE06": 236.11, "PBEsol": 234.84}, "shifts": [{"from": "free MoO2Cl2's Mo bonded to 2 O and 2 Cl", "eV": {"r²SCAN": -4.34, "HSE06": -4.16, "PBEsol": -4.31}, "initial-state_part_in_r²SCAN_eV": -2.64, "final-state_part_in_r²SCAN_eV": -1.7}], "in_r²SCAN": {"bader_charge_without_and_with_the_hole_e": [2.64, 2.33], "species'_gain_of_bader_electrons_with_the_hole": 0.69, "correction_for_the_hole's_images_already_included_eV": 3.1}}, {"line": "Cl 2p3/2", "atom": "Cl2", "which_is": "Cl in ClMoO2, bonded to Mo, and to Zn of the surface", "atoms_like_it_with_itself": 1, "bond_lengths_ang": {"Mo": [2.62], "surface Zn": [2.44]}, "height_over_the_clean_face's_outermost_heavy_atom_ang": 1.2, "binding_energy_eV": {"r²SCAN": 201.74, "HSE06": 201.76, "PBEsol": 201.79}, "shifts": [{"from": "free MoO2Cl2's Cl bonded to Mo", "eV": {"r²SCAN": -4.8, "HSE06": -4.83, "PBEsol": -4.78}, "initial-state_part_in_r²SCAN_eV": -3.46, "final-state_part_in_r²SCAN_eV": -1.34}], "in_r²SCAN": {"bader_charge_without_and_with_the_hole_e": [-0.66, 0.03], "species'_gain_of_bader_electrons_with_the_hole": 0.27, "correction_for_the_hole's_images_already_included_eV": 3.15}}, {"line": "O 1s", "atom": "O3", "which_is": "O in ClMoO2, bonded to Mo, and to Zn of the surface", "atoms_like_it_with_itself": 1, "bond_lengths_ang": {"Mo": [1.78], "surface Zn": [1.97]}, "height_over_the_clean_face's_outermost_heavy_atom_ang": 0.5, "doubt": "Its energy was slow to settle, probably as electrons drifted into a level that the hole pulls down. So every functional's value may include some or all of that transfer, and a measured line may be split, or lie higher. ", "binding_energy_eV": {"r²SCAN": 533.61, "HSE06": 533.61, "PBEsol": 533.72}, "shifts": [{"from": "the substrate's own line", "eV": {"r²SCAN": 0.33, "HSE06": 0.49, "PBEsol": 0.19}, "initial-state_part_in_r²SCAN_eV": 0.39, "final-state_part_in_r²SCAN_eV": -0.06}, {"from": "free MoO2Cl2's O bonded to Mo", "eV": {"r²SCAN": -4.79, "HSE06": -4.84, "PBEsol": -4.75}, "initial-state_part_in_r²SCAN_eV": -3.31, "final-state_part_in_r²SCAN_eV": -1.48}], "in_r²SCAN": {"bader_charge_without_and_with_the_hole_e": [-1.01, -0.67], "species'_gain_of_bader_electrons_with_the_hole": 0.41, "correction_for_the_hole's_images_already_included_eV": 3.12}}, {"line": "O 1s", "atom": "O4", "which_is": "O in ClMoO2, bonded to Mo", "atoms_like_it_with_itself": 1, "bond_lengths_ang": {"Mo": [1.69]}, "height_over_the_clean_face's_outermost_heavy_atom_ang": 3.0, "doubt": "Its energy was slow to settle, probably as electrons drifted into a level that the hole pulls down. So every functional's value may include some or all of that transfer, and a measured line may be split, or lie higher. ", "binding_energy_eV": {"r²SCAN": 534.02, "HSE06": 534.15, "PBEsol": 534.08}, "shifts": [{"from": "the substrate's own line", "eV": {"r²SCAN": 0.75, "HSE06": 1.04, "PBEsol": 0.56}, "initial-state_part_in_r²SCAN_eV": 0.71, "final-state_part_in_r²SCAN_eV": 0.04}, {"from": "free MoO2Cl2's O bonded to Mo", "eV": {"r²SCAN": -4.37, "HSE06": -4.29, "PBEsol": -4.38}, "initial-state_part_in_r²SCAN_eV": -2.99, "final-state_part_in_r²SCAN_eV": -1.38}], "in_r²SCAN": {"bader_charge_without_and_with_the_hole_e": [-0.82, -0.51], "species'_gain_of_bader_electrons_with_the_hole": 0.44, "correction_for_the_hole's_images_already_included_eV": 3.22}}, {"line": "O 1s", "atom": "O5", "which_is": "surface O bonded to H and Zn, and to Mo of the species", "atoms_like_it_with_itself": 1, "bond_lengths_ang": {"H": [0.97], "Zn": [2.07], "species Mo": [2.04]}, "height_over_the_clean_face's_outermost_heavy_atom_ang": 0.7, "binding_energy_eV": {"r²SCAN": 535.5, "HSE06": 535.52, "PBEsol": 535.49}, "shifts": [{"from": "the substrate's own line", "eV": {"r²SCAN": 2.23, "HSE06": 2.4, "PBEsol": 1.97}, "initial-state_part_in_r²SCAN_eV": 1.16, "final-state_part_in_r²SCAN_eV": 1.07}], "in_r²SCAN": {"bader_charge_without_and_with_the_hole_e": [-1.22, -0.85], "correction_for_the_hole's_images_already_included_eV": 3.1}}, {"line": "Zn 2p3/2", "atom": "Zn6", "which_is": "surface Zn bonded to 3 O, and to O of the species", "atoms_like_it_with_itself": 1, "bond_lengths_ang": {"O": [1.96, 1.98, 1.99], "species O": [1.97]}, "height_over_the_clean_face's_outermost_heavy_atom_ang": -1.4, "binding_energy_eV": {"r²SCAN": 1024.35, "HSE06": 1024.4, "PBEsol": 1024.31}, "shifts": [{"from": "the substrate's own line", "eV": {"r²SCAN": 0.28, "HSE06": 0.34, "PBEsol": 0.22}, "initial-state_part_in_r²SCAN_eV": 0.26, "final-state_part_in_r²SCAN_eV": 0.02}], "in_r²SCAN": {"bader_charge_without_and_with_the_hole_e": [1.29, 1.87], "correction_for_the_hole's_images_already_included_eV": 2.89}}, {"line": "Zn 2p3/2", "atom": "Zn7", "which_is": "surface Zn bonded to 4 O, and to Cl of the species", "atoms_like_it_with_itself": 1, "bond_lengths_ang": {"O": [1.99, 2.03, 2.09, 2.23], "species Cl": [2.44]}, "height_over_the_clean_face's_outermost_heavy_atom_ang": -1.0, "binding_energy_eV": {"r²SCAN": 1024.45, "HSE06": 1024.5, "PBEsol": 1024.37}, "shifts": [{"from": "the substrate's own line", "eV": {"r²SCAN": 0.38, "HSE06": 0.44, "PBEsol": 0.28}, "initial-state_part_in_r²SCAN_eV": 0.12, "final-state_part_in_r²SCAN_eV": 0.26}], "in_r²SCAN": {"bader_charge_without_and_with_the_hole_e": [1.3, 1.87], "correction_for_the_hole's_images_already_included_eV": 2.91}}, {"line": "O 1s", "atom": "O8", "which_is": "surface O bonded to Zn, and to Mo of the species", "atoms_like_it_with_itself": 1, "bond_lengths_ang": {"Zn": [1.98], "species Mo": [1.78]}, "height_over_the_clean_face's_outermost_heavy_atom_ang": 0.6, "binding_energy_eV": {"r²SCAN": 533.64, "HSE06": 533.64, "PBEsol": 533.74}, "shifts": [{"from": "the substrate's own line", "eV": {"r²SCAN": 0.37, "HSE06": 0.53, "PBEsol": 0.22}, "initial-state_part_in_r²SCAN_eV": 0.4, "final-state_part_in_r²SCAN_eV": -0.03}], "in_r²SCAN": {"bader_charge_without_and_with_the_hole_e": [-1.02, -0.67], "correction_for_the_hole's_images_already_included_eV": 3.13}}], "agreement_of_the_functionals": {"shifts_whose_sign_they_agree_on": 10, "shifts_whose_sign_they_disagree_on": 0, "their_mean_span": "0.22 eV, or 10% of the shifts' mean size"}, "clean_face's_top_atoms'_binding_energies_in_r²SCAN_eV": ["O bonded to H and 3 Zn, 0.0 Å deep: 534.63", "Zn bonded to 5 O, 1.1 Å deep: 1024.53", "Zn bonded to 4 O, 1.4 Å deep: 1024.38", "O bonded to 4 Zn, 1.7 Å deep: 533.29", "O bonded to 4 Zn, 2.1 Å deep: 533.06"], "structure": {"about": "In Å, with z along the outward normal. The atoms with lines are numbered, and the rest of the species and the slab's nearest atoms follow.", "cell_ang": [[11.174, 0.0, 0.0], [-5.587, 9.677, 0.0], [0.0, 0.0, 24.0]], "atoms": ["Mo1 0.00 0.00 0.00", "Cl2 1.68 -2.02 -0.07", "O3 1.38 0.84 -0.75", "O4 -0.06 0.08 1.69", "O5 -1.17 1.57 -0.56", "Zn6 1.67 0.39 -2.65", "Zn7 1.53 -2.98 -2.31", "O8 -1.15 -1.18 -0.69", "H -2.07 1.50 -0.22", "O 2.55 -1.31 -3.07", "O 2.56 2.10 -3.08", "Zn -1.25 -1.29 -2.67", "O -0.23 0.32 -3.23", "O -0.21 -2.80 -3.26", "O 2.60 -4.56 -3.00", "Zn -1.24 1.88 -2.61", "O 0.43 -4.63 -1.29", "H 0.41 -4.41 -0.35", "Zn -1.07 -4.45 -2.62", "Zn 2.54 -1.30 -5.06", "Zn 2.55 2.00 -5.09", "O 1.64 0.36 -5.72", "O -3.13 -1.22 -3.12", "Zn -4.17 3.54 -2.38", "O -3.12 1.94 -3.07", "Zn -0.27 0.34 -5.20", "Zn 4.48 1.99 -2.66", "Zn 2.55 -4.51 -5.00", "Zn 4.45 -1.33 -2.63", "Zn 1.54 3.72 -2.57", "Zn 4.51 -4.58 -2.61", "Zn -0.25 -2.85 -5.21"]}, "run_times": ["the ground state of a slab in VASP, in PBEsol and then r²SCAN and then HSE06, with its answer to a field (117 atoms): 2,075 s on 16 vCPUs (AMD EPYC).", "a core hole of a slab in VASP, in PBEsol and then r²SCAN and then HSE06, 8 runs (117 atoms): 1,387 to 2,532 s each on 16 vCPUs (AMD EPYC, Intel Xeon)."]}